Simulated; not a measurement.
{"formula": "Ba2Mg4InGa3", "space_group": "P-4m2", "property": "plasma frequency and Fermi velocity", "method": {"name": "r²SCAN", "program": "The DFT code and BoltzTraP2 26.3.1", "known_error": "In our tests on 28 metals, its plasma frequencies missed the measured ones by 13% in the median and were mostly too high, most of all in the magnets Fe and FeSn, at 1.7 and 2.6 times the measured."}, "notes": ["BoltzTraP2 interpolated the bands from 495 irreducible k-points. The sums over the Fermi surface are at 300 K, without spin–orbit coupling. The plasma frequency is Drude's, unscreened. All electrons are taken to have one mean free path λ, which isn't calculated. Correlations that make electrons heavier are left out."], "values": {"plasma_frequency_eV": 4.31, "rms_fermi_velocity_1e5_m_per_s": 5.9, "resistivity_times_mean_free_path_1e-16_ohm_m2": 16.3, "lowest_plasma_frequency_eV": 3.62, "highest_plasma_frequency_eV": 4.61, "resistivity_times_mean_free_path_along_best_axis_1e-16_ohm_m2": 14.3, "resistivity_times_mean_free_path_along_worst_axis_1e-16_ohm_m2": 22.6}, "structure": {"cell": {"a": 4.773, "c": 11.823}, "sites": [["Ba", "2g", 0, 0.5, 0.2462], ["Mg", "1a", 0, 0, 0], ["Mg", "1b", 0.5, 0.5, 0], ["Mg", "2g", 0, 0.5, 0.6377], ["In", "1c", 0.5, 0.5, 0.5], ["Ga", "1d", 0, 0, 0.5], ["Ga", "2g", 0, 0.5, 0.8718]], "relaxed_in": "r²SCAN", "starting_structure": "a calculated one from the Alexandria database"}, "ground_state": {"method": "r²SCAN", "program": "dft", "energy_above_hull_meV_per_atom": 71, "magnetic_order": "none"}, "notes_on_the_results": {"notes": ["The plasma frequency is 4.61 eV in the ab plane and 3.62 along c, with a root mean square of 4.31. On their own k-mesh, these sums have 0.55 states per eV and atom at the Fermi level.", "The resistivity times λ is 14.3 × 10⁻¹⁶ Ω m² in the ab plane and 22.6 along c, with a harmonic mean of 16.3."]}, "run_times": {"this_property": ["r²SCAN single point with band energies (10 atoms, 192 k-points, bands at 40 k-points): 26 s on 4 vCPUs (AMD EPYC).", "r²SCAN single point with band energies, 6 runs (10 atoms, 192 k-points): from 16 s (bands at 90 k-points) to 32 s (bands at 495 k-points) on 16 vCPUs (AMD EPYC), summing to 2.3 min.", "BoltzTraP2, band interpolation and Boltzmann transport, 4 runs (10 atoms, 6 bands): from 7 s (40 irreducible k-points) to 11 s (495 irreducible k-points) on 4 vCPUs (AMD EPYC), summing to 33 s.", "Together these used 41 vCPU-minutes."]}}